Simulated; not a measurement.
{"formula": "NaTbO2", "space_group": "I4_1/amd", "property": "band gap", "method": {"name": "HSE06, without phonons or spin–orbit coupling", "program": "our DFT code"}, "notes": ["Real 4f levels can lie within the gap, and absorb light below it.", "Coordinates of k are in the reciprocal axes of the conventional cell.", "The remaining notes are on the crystal's structure and ground state.", "Tb is calculated as trivalent, with its 4f electrons held in the core, so their moment and levels are left out. Its PAW file is pslibrary's, regenerated with an added f projector that was set by agreement with VASP."], "caution": "The crystal's structure or ground state is in some doubt; see the notes after the results.", "structure": {"origin_choice": 2, "cell": {"a": 4.612, "c": 10.349}, "sites": [["Na", "4a", 0, 0.75, 0.125], ["Tb", "4b", 0, 0.25, 0.375], ["O", "8e", 0, 0.25, 0.1529]], "relaxed_in": "r²SCAN", "starting_structure": "a calculated one from the Materials Project"}, "values": {"band_gap_eV": 5.63, "gap_type": "indirect, but nearly direct", "valence_top_at": "zone-boundary point k = (0, 0, 1)", "conduction_bottom_at": "Γ", "least_direct_gap_eV": 5.64, "least_direct_gap_at": "Γ"}, "ground_state": {"method": "r²SCAN", "program": "our DFT code", "energy_above_hull_meV_per_atom": 0, "band_gap_eV": 4.73, "magnetic_order_without_4f_moments": "none"}, "notes_on_the_results": {"notes": ["The remaining notes are on the crystal's structure and ground state.", "Only estimates put some other structures of this formula higher, so one may still be lower. They rest on stored DFT results in VASP's r²SCAN, shifted by a fit to the scale of our DFT code's r²SCAN. Only the shift depends on structures that a learned potential relaxed.", "Tb's filled 4f level can really lie above the anions' bands, and narrow the gap greatly. Tb₂O₃'s measured optical gap is 3.8 eV (quoted by Gillen et al., arXiv:1208.0503), while in our test HSE06 gave 5.1 with Tb's 4f shell frozen."], "on_the_method": {"known_error": "In our tests on crystals other than halides to which it gave 4 to 6 eV, HSE06 missed 14 measured band gaps by 0.4 eV on average, nearly always too narrow, and 28 edges of absorption by as much, either way."}}, "run_times": {"this_property": ["Our DFT code, HSE06 single point with band energies (8 atoms, 75 k-points, bands at 6 k-points): 52 s on 16 vCPUs (AMD EPYC)."]}}